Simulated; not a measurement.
{"formula": "BiMg2MnO6", "space_group": "R3", "property": "relaxed structure and formation energy", "method": {"name": "r²SCAN", "program": "dft", "known_error": "On oxides and halides in our tests, it missed measured formation enthalpies by 0.07 eV per atom and volumes by 1% on average. Its competing phases and elements may have used any of our builds. Put on one zero, their energies agreed within 0.13 meV per atom in nine of ten, but about one magnetic run in fifty ended in another state."}, "notes": ["A learned potential took the relaxation's first steps, and DFT finished it. No distortion of lower symmetry was looked for, except any that an order of spins or orbitals brings, so the crystal may be unstable against one.", "The values with spin–orbit coupling rest on a further run, with no atom moved and the spins started along c. All the others leave it out. In our tests on four compounds of Pb, formation energies lay 0.12 eV per atom below measured enthalpies on average without the coupling, and 0.03 below with it.", "The hull is built from a list of measured and predicted phases of these elements, in the same method. Most of those were relaxed by a learned potential and then loosely by DFT, which in a few left the potential's cell as it was.", "In our tests the cohesive energies of 22 transition metals missed by 0.4 eV per atom on average, and a compound carries its elements' errors in proportion.", "Without spin–orbit coupling, which lowers free atoms of Tl, Pb, Bi and Po, the cohesive energy is too high.", "A label such as Mg1 counts that element's sites, in the structure's order.", "Our list of phases has no other structure of this formula, so none was compared.", "r²SCAN can choose the wrong magnetic order, or give one to a crystal that really has none."], "caution": "Some of these results are doubtful; see the notes after them.", "structure": {"cell": {"a": 5.214, "c": 14.019}, "sites": [["Bi", "3a", 0, 0, 0], ["Mg", "3a", 0, 0, 0.2105], ["Mg", "3a", 0, 0, 0.7215], ["Mn", "3a", 0, 0, 0.5149], ["O", "9b", -0.0039, 0.6409, 0.7842], ["O", "9b", 0.0679, 0.3751, 0.2739]], "relaxed_in": "r²SCAN", "before_relaxation": {"source": "a calculated one from the Alexandria database", "space_group": "R3", "cell": {"a": 5.3, "c": 14.251}, "sites": [["Bi", "3a", 0, 0, 0], ["Mg", "3a", 0, 0, 0.2086], ["Mg", "3a", 0, 0, 0.7192], ["Mn", "3a", 0, 0, 0.5129], ["O", "9b", 0.0021, 0.6453, 0.7808], ["O", "9b", 0.0665, 0.3747, 0.2714]]}}, "values": {"formation_energy_eV_per_atom": -2.062, "energy_above_hull_meV_per_atom": 104, "cohesive_energy_eV_per_atom": 4.66, "band_gap_eV": 0.13, "gap_is_direct": false, "least_direct_gap_eV": 1.22, "density_g_per_cm3": 6.17, "volume_Å3_per_atom": 11.0, "magnetic_order": "ferromagnetic", "kind_of_order_is_decided_in_this_method": true, "net_moment_μB_per_formula_unit": 2.0, "formation_energy_with_spin_orbit_eV_per_atom": -2.015, "band_gap_with_spin_orbit_eV": 0.12, "dimensions_of_bonding": 3, "is_polar": true, "nearest_neighbours_Å": {"Mn–O": 1.89, "Mg–O": 2.01, "Bi–O": 2.16}, "neighbours": {"Bi": "6 O (3 at 2.16 and 3 at 2.36 Å) [BiO₆ octahedron, angles 77 to 106°]", "Mg1": "6 O (3 at 2.01 and 3 at 2.14 Å) [MgO₆ octahedron, angles 77 to 102°]", "Mg2": "6 O (3 at 2.06 and 3 at 2.17 Å) [MgO₆ octahedron, angles 71 to 103°]", "Mn": "6 O (3 at 1.89 and 3 at 1.95 Å) [MnO₆ octahedron, angles 81 to 99°]", "O1": "1 Mn at 1.89 Å, 2 Mg at 2.06 and 2.14 Å and 1 Bi at 2.36 Å", "O2": "1 Mn at 1.95 Å, 2 Mg at 2.01 and 2.17 Å and 1 Bi at 2.16 Å"}, "shortest_distances_of_other_pairs_Å": {"Mg–Mn": 2.9, "Bi–Mg": 2.95, "Bi–Mn": 3.69, "Mg–Mg": 3.72}, "lowest_mixture_of_other_formulas": [{"formula": "Mg2MnO4", "space_group": "P4_122", "share_of_atoms": 0.7, "formation_energy_eV_per_atom": -2.623, "structure_is_by_analogy": true}, {"formula": "BiO2", "space_group": "C2/c", "share_of_atoms": 0.3, "formation_energy_eV_per_atom": -1.1, "structure_is_from": "the Materials Project"}], "energy_above_that_mixture_meV_per_atom": 104}, "notes_on_the_results": {"notes": ["Through its 6 O, Bi shares a face with 1 Mg, edges with 3 Mg, and corners with 3 Mg and 6 Mn. Through its 6 O, Mg1 shares a face with 1 Bi, edges with 3 Mn, and corners with 3 Bi and 6 Mg (Mg–O–Mg 125 to 139°). Through its 6 O, Mg2 shares a face with 1 Mn, edges with 3 Bi, and corners with 6 Mg (Mg–O–Mg 125 to 139°) and 3 Mn. Through its 6 O, Mn shares a face with 1 Mg, edges with 3 Mg, and corners with 6 Bi and 3 Mg.", "The formation energy is relative to rhombohedral Bi, hcp Mg, antiferromagnetic δ-Mn (lower in r²SCAN than its usual form) and O₂ molecules.", "The band gap runs from the top of the valence bands at the zone-boundary point k = (0, 0, 1.5) in the minority spin to the bottom of the conduction bands at Γ in the other. The least direct gap within one spin lies at Γ. Here k is in the reciprocal axes of the conventional cell.", "Spin–orbit coupling changes the gap by at most a third, and on average narrows the direct gaps by under a third of the least one, so the bands are taken not to be inverted by it.", "Without a U, the gap in r²SCAN of a compound with moments on an open d shell can be several times too narrow."]}, "run_times": {"relaxation_and_ground_state": ["The learned potential PET-OMat, first guess at the structure, which DFT may not use (10 atoms): 12 s on 4 vCPUs (AMD EPYC).", "r²SCAN single point, 7 runs (10 atoms): from 9 s (196 k-points, light settings) to 28 s (7×7×7 k-mesh, spin-polarised) on 4 vCPUs (Intel Xeon), summing to 2.3 min.", "r²SCAN single point, 11 runs (spin-polarised): from 9 s (20 atoms, 98 k-points, light settings) to 3.2 min (40 atoms, 252 k-points) on 16 vCPUs (Intel Xeon), summing to 8.1 min.", "r²SCAN relaxation, 4 runs (spin-polarised): from 27 s (10 atoms, 7×7×7 k-mesh, 7 steps) to 2.8 min (40 atoms, 84 k-points, 5 steps) on 16 vCPUs (Intel Xeon), summing to 4.6 min.", "r²SCAN single point with band energies, 2 runs (10 atoms, 7×7×7 k-mesh, spin-polarised): 12 s (bands at 21 k-points) and 19 s (bands at 175 k-points) on 16 vCPUs (Intel Xeon).", "r²SCAN single point with band energies (10 atoms, 5×5×5 k-mesh, bands at 16 k-points, spin-polarised): 17 s on 4 vCPUs (Intel Xeon).", "r²SCAN+SOC single point with band energies, 2 runs (10 atoms, 5×5×5 k-mesh): 16 s (bands at 16 k-points) and 16 s (with a search for the band edges over many further k-points) on 16 vCPUs (Intel Xeon).", "Together these used 3.8 vCPU-hours."]}}